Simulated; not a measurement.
{"formula": "InS", "space_group": "P-6m2", "property": "band gap under pressure", "method": {"name": "r²SCAN+rVV10, from cells of slightly less and more volume with the shape and atoms relaxed, at 0 K", "program": "dft", "known_error": "In our tests of r²SCAN on nine mostly stiff crystals without moments, the gap's dE/d ln V was on average 1.0 eV from the measured one and its dE/dP 7 meV per GPa, though a soft crystal's error per GPa can be many times that."}, "notes": ["Its molecules, chains or layers are only weakly bound to one another, so the modulus, and any slope per GPa, is rough.", "The remaining notes are on the crystal's structure and ground state.", "The gap in r²SCAN+rVV10 is typically 20 to 30% too narrow, by our tests."], "caution": "Some of these results are doubtful; see the notes after them.", "structure": {"cell": {"a": 3.869, "c": 16.24}, "sites": [["In", "2g", 0, 0, 0.0859], ["In", "2h", "1/3", "2/3", 0.4141], ["S", "2g", 0, 0, 0.3421], ["S", "2i", "2/3", "1/3", 0.1579]], "relaxed_in": "r²SCAN+rVV10", "starting_structure": "a guess, made by putting other elements into another crystal's structure, and relaxing or resizing it with learned potentials"}, "values": {"gap_slope_with_pressure_meV_per_GPa": -33.4, "gap_slope_with_log_volume_eV": 0.93, "least_direct_gap_slope_with_log_volume_eV": 0.93, "hydrostatic_bulk_modulus_GPa": 27.8}, "ground_state": {"method": "r²SCAN+rVV10", "program": "dft", "energy_above_hull_meV_per_atom": 14, "band_gap_eV": 1.21, "magnetic_order": "none"}, "notes_on_the_results": {"notes": ["With 2% less and more volume (steps of 0.02 in ln V), and the shape and atoms relaxed, the pressure changes by +0.62 and −0.49 GPa, which is a bulk modulus of 27.8 GPa. Each 1% of volume changes a by 0.17% and c by 0.67%.", "The r²SCAN+rVV10 gap changes by −17 meV when squeezed and by +20 meV when stretched, so dE/d ln V is 0.93 eV and dE/dP is −33.4 meV per GPa.", "The gap stays direct, so the least direct gap has nearly the same slope.", "A slope of under 1 eV in the volume is within the method's error, so even its sign is unsure.", "The remaining notes are on the crystal's structure and ground state.", "The crystal lies 14 meV per atom above another structure of this formula, a measured one (COD 1540925) in space group Pnnm."]}, "run_times": {"this_property": ["r²SCAN+rVV10 relaxation in a fixed cell, 7 runs (8 atoms, 300 k-points): from 5 s (1 step) to 11 s (4 steps) on 16 vCPUs (AMD EPYC), summing to 59 s.", "r²SCAN+rVV10 single point with band energies, 3 runs (8 atoms, 72 k-points, bands at 24 k-points): 11 to 12 s each on 4 vCPUs (AMD EPYC), summing to 34 s.", "Together these used 18 vCPU-minutes."]}}